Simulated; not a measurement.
{"property": "charge levels of a point defect", "host": "zinc-blende InP", "formula": "InP", "space_group": "F-43m", "defect": "Zn on a site of In", "symbol": "Zn_In", "method": "The defects' values and the gaps are calculated by DFT, and not measured. The main ones are the hybrid HSE06's, with r²SCAN's beside them where those were obtained. The program is the DFT code, a plane-wave PAW code, at 420 eV, with one mean-value k-point in each supercell. In every functional the cell is held at r²SCAN's lattice, and the host's sites and the distances between them are r²SCAN's. At each charge r²SCAN relaxed many starts in the small cell (sites, bonds made or broken, spins and random moves), and the best of those in the main cell. HSE06 then relaxed the best few at the charges that might be stable, with further starts where a carrier might settle on one atom. In the main cell the lowest states' energies add r²SCAN's change from that k-point to a 2×2×2 mesh. Charged cells have Kumagai and Oba's correction (Phys. Rev. B 89, 195205), by our own code, with the static permittivity. Band edges are the perfect crystal's in the same functional, a hybrid's from a coarse mesh plus r²SCAN's change to a fine one, and they aren't shifted to the measured gap. As a check of the size, r²SCAN's lowest structures were relaxed again in the large cell. There is no spin–orbit coupling, dispersion term or vibrational energy. Each run's spin is collinear and fixed. Open shells with no net spin were tried only on dangling bonds in a covalent crystal, or where some moments had turned over by themselves. Holes on separate anions were mostly tried only with parallel spins, so their net spin is undecided.", "known_error": "Against 60 measured levels of pairs, most of them in Si and none a deep one in an oxide, this method's HSE06 missed by 0.09 eV on average and by at most 0.42, so close levels or spins may be in the wrong order, and 14 of the 60 came out metastable or at or beyond a band's edge. Against 18 measured binding energies HSE06 missed by 0.21 eV on average and by at most 0.74, nearly always binding too strongly. Other functionals' values weren't checked against measurements. Levels in wide-gap oxides and nitrides are probably less sure, since they move with the share of exact exchange. The large cell moved about 95% of r²SCAN's levels and bindings by 0.09 eV or less, though it tends to move a layered host's further. Searching 61 defects again, with three times the random moves, found a lower state in HSE06 for 5 of them, by 0.2 to 0.5 eV, and at 7 of 183 stable charges.", "definitions": "Each charge has the lowest sites, shape and spin that were found for it, so a level may join states on unlike sites. Levels are thermodynamic. Stable charges, structures and unlabelled values are HSE06's. A level at or just beyond an edge is of a localised state, and may lie inside the real gap, above all where HSE06's is too narrow. Another functional's values are for the same charges, from its own valence band, and may lie outside its own gap. They're left out where no such state was obtained in it, or its lowest isn't counted. A state isn't counted if a carrier has over 30% of its weight spread on the far half of the atoms, so shallow, hydrogen-like levels are missing, and such a donor or acceptor shows as charged across the gap. Nor is one in which the host breaks down at an extreme charge, by joining its anions with more holes than the parts bring or by further atoms leaving their sites, though most that have a milder charge's shape do count, as do most pairs with v_O at +2. Such states weren't searched in full. A state's energy is its cell's less the perfect cell's, with its electrons exchanged at the valence band's top and no reservoir for its atoms. Its nearest atoms are in Å from its middle. An atom's moment is the spin in its share of the cell, which can be a neighbour's dangling bond's. A small v is a vacancy.", "notes_with_values_in_HSE06_unless_they_name_another_method": [], "band_gap_eV": {"HSE06": 1.35, "r2SCAN": 1.03}, "stable_charges_in_HSE06": [-1], "charge_transition_levels": [], "states": [{"method": "HSE06", "charge": -1, "stable_for_fermi_levels_eV": [0.0, 1.35], "net_spin_μB": 0, "structure": "One Zn lies on a 4-fold site of In, with 4 P at 2.43 Å.", "energy_eV": {"HSE06": 2283.937}, "of_which_Kumagai_Oba_correction_eV": 0.117, "nearest_atoms": ["Zn 0.00 0.00 0.00", "P -1.40 -1.40 1.40", "P 1.40 -1.40 -1.40", "P 1.40 1.40 1.40", "P -1.40 1.40 -1.40"]}], "search": {"charges_tried": [-3, -2, -1, 0, 1], "r2SCAN_relaxations_in_the_small_cell": 237, "r2SCAN_relaxations_in_the_main_cell": 9, "HSE06_relaxations": 1}, "host_crystal": {"lattice": "relaxed in r²SCAN", "primitive_cell_Å": ["2.9536 -2.9536 0.0000", "-2.9536 0.0000 -2.9536", "2.9536 2.9536 0.0000"], "atoms_Å": ["In 0.0000 0.0000 0.0000", "P 1.4768 -1.4768 -1.4768"], "static_permittivity_in_r2SCAN_xx_yy_zz": [12.7, 12.7, 12.7], "supercells": {"small": {"atoms": 64, "nearest_image_Å": 11.8}, "main": {"atoms": 216, "nearest_image_Å": 17.7, "matrix": [[-3, -6, -3], [-3, 0, 3], [-3, 0, -3]], "k_point": [0.23, -0.23, -0.25]}, "large": {"atoms": 512, "nearest_image_Å": 23.6}}}, "run_times": ["search of many r²SCAN relaxations, four at a time, in the small cell, 5 runs (64 atoms): 397 to 1,930 s each on 16 vCPUs (AMD EPYC).", "r²SCAN relaxation, in the main cell, 10 runs: 4 to 9 s each on one H100.", "HSE06 band edges, in the primitive cell (2 atoms): 10 s on 32 vCPUs (AMD EPYC).", "r²SCAN band edges, in the primitive cell, 2 runs (2 atoms): 5 to 24 s each on 32 vCPUs (AMD EPYC).", "HSE06 relaxation, in the main cell, 2 runs: 12 to 14 s each on one H100.", "r²SCAN single point, in the main cell on 2×2×2 k-points, 3 runs: 8 to 9 s each on one H100.", "r²SCAN single point, in the main cell: 4 s on one H100.", "r²SCAN relaxation, in the large cell, 2 runs: 12 to 17 s each on one H100."]}